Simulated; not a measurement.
{"formula": "SnNbS2", "space_group": "P6_3/mmc", "property": "phonon spectrum", "method": {"name": "harmonic phonons by finite displacements in r²SCAN", "program": "The DFT code for the forces and phonopy 4.13 for the interpolation, with our own scripts for the force constants and sums", "known_error": "In our tests on crystals that r²SCAN makes metals without moments, the entropy at 298 K was typically 2% from the measured one and at worst 13% too low (13 crystals), the highest optical frequency at Γ, without any longitudinal shift, typically 4% and at worst 14% (14), and the zone's boundary wasn't tested."}, "notes": ["The force constants are from frozen waves at 8 distinct wavevectors, on a superlattice that is at least 13 Å across. The softest waves were calculated again with more k-points.", "The electrons are smeared by 0.15 eV, which weakens any anomaly that comes from the Fermi surface.", "The sums over the modes are given whether or not the crystal survives to each temperature, and leave out anharmonicity, thermal expansion and the electrons' part.", "The k-points can move a metal's low modes far: in our tests a denser mesh raised one by half in one metal, and made a large imaginary one real in another.", "An instability that the Fermi surface causes between the calculated wavevectors could be missed, as could a weak one to a uniform strain.", "The Debye temperature is that of a Debye spectrum with the same mean frequency, and can lie far from the usual one, which rests on the sound waves.", "The dispersion's lines are in the reciprocal axes of the conventional cell, and run from Γ up to the wave that doubles the primitive cell. A point with * is interpolated, which is least sure for the lowest branches, and can make a real mode imaginary.", "The values leave out spin–orbit coupling."], "values": {"has_imaginary_modes": false, "highest_frequency_cm-1": 420, "optical_frequencies_at_gamma_cm-1": [24, 24, 28, 28, 38, 38, 82, 97, 98, 251, 251, 252, 252, 350, 350, 351, 351, 367, 380, 412, 418], "frequencies_at_zone_boundary_cm-1": {"A": [14, 14, 14, 14, 34, 34, 34, 34, 54, 54, 102, 102, 252, 252, 252, 252, 351, 351, 351, 351, 376, 376, 419, 419], "M": [24, 25, 66, 75, 89, 92, 147, 148, 171, 173, 181, 186, 289, 290, 298, 322, 322, 324, 332, 332, 350, 351, 368, 388], "L": [25, 25, 71, 71, 90, 90, 147, 147, 172, 172, 184, 184, 289, 289, 309, 309, 322, 322, 332, 332, 350, 350, 380, 380]}, "dispersion_cm-1": {"(ζ, 0, 0)": {"ζ = 0": [0, 0, 0, 24, 24, 28, 28, 38, 38, 82, 97, 98, 251, 251, 252, 252, 350, 350, 351, 351, 367, 380, 412, 418], "ζ = 1/8*": [25, 31, 34, 46, 47, 58, 61, 75, 94, 94, 96, 97, 258, 259, 269, 270, 339, 340, 348, 348, 374, 386, 404, 405], "ζ = 1/4": [37, 38, 62, 70, 72, 73, 104, 106, 108, 119, 163, 164, 273, 273, 300, 304, 323, 325, 339, 339, 373, 376, 382, 391], "ζ = 3/8*": [31, 32, 68, 73, 85, 87, 138, 139, 146, 157, 185, 188, 285, 285, 310, 324, 325, 326, 327, 327, 349, 356, 372, 390], "ζ = 1/2": [24, 25, 66, 75, 89, 92, 147, 148, 171, 173, 181, 186, 289, 290, 298, 322, 322, 324, 332, 332, 350, 351, 368, 388]}, "(ζ, ζ, 0)": {"ζ = 0": [0, 0, 0, 24, 24, 28, 28, 38, 38, 82, 97, 98, 251, 251, 252, 252, 350, 350, 351, 351, 367, 380, 412, 418], "ζ = 1/6*": [53, 53, 68, 71, 71, 71, 113, 129, 130, 130, 169, 170, 279, 281, 306, 311, 317, 319, 338, 338, 362, 372, 374, 390], "ζ = 1/4": [67, 69, 69, 75, 80, 81, 157, 158, 158, 166, 178, 180, 291, 302, 308, 317, 318, 323, 330, 330, 337, 341, 365, 386], "ζ = 1/3*": [67, 77, 81, 81, 81, 81, 164, 164, 169, 173, 176, 176, 280, 315, 316, 316, 318, 318, 328, 328, 332, 332, 360, 384], "ζ = 1/2": [24, 25, 66, 75, 89, 92, 147, 148, 171, 173, 181, 186, 289, 290, 298, 322, 322, 324, 332, 332, 350, 351, 368, 388]}, "(0, 0, ζ)": {"ζ = 0": [0, 0, 0, 24, 24, 28, 28, 38, 38, 82, 97, 98, 251, 251, 252, 252, 350, 350, 351, 351, 367, 380, 412, 418], "ζ = 1/8*": [3, 3, 15, 23, 23, 29, 29, 38, 38, 79, 98, 98, 252, 252, 252, 252, 350, 350, 351, 351, 368, 380, 412, 418], "ζ = 1/4*": [7, 7, 20, 20, 29, 31, 31, 37, 37, 73, 100, 100, 252, 252, 252, 252, 351, 351, 351, 351, 370, 379, 415, 419], "ζ = 3/8*": [10, 10, 17, 17, 33, 33, 36, 36, 42, 64, 101, 101, 252, 252, 253, 253, 351, 351, 351, 351, 373, 378, 418, 420], "ζ = 1/2": [14, 14, 14, 14, 34, 34, 34, 34, 54, 54, 102, 102, 252, 252, 252, 252, 351, 351, 351, 351, 376, 376, 419, 419]}}, "density_of_states": {"bin_width_cm-1": 25, "percent_of_modes": [0, 6, 13, 9, 3, 5, 9, 5, 0, 0, 3, 7, 14, 14, 5, 7, 1]}, "mean_frequency_cm-1": 218, "mean_frequency_by_element_cm-1": {"Sn": 66, "Nb": 214, "S": 296}, "debye_temperature_of_the_mean_frequency_K": 418, "widest_gap_cm-1": 63, "branch_groups": [{"branches": 12, "range_cm-1": [0, 188], "kinetic_energy_percent": {"Sn": 50, "Nb": 33, "S": 17}}, {"branches": 12, "range_cm-1": [251, 420], "kinetic_energy_percent": {"S": 83, "Nb": 17}}], "zero_point_energy_meV_per_atom": 40.5, "vibrational_free_energy_meV_per_atom": {"50 K": 40, "100 K": 36, "200 K": 18, "298 K": -9, "600 K": -133, "1000 K": -356}, "vibrational_entropy_J_per_K_mol_atoms": {"50 K": 4.4, "100 K": 10.9, "200 K": 22.3, "298 K": 30.7, "600 K": 47.1, "1000 K": 59.6}, "isochoric_heat_capacity_J_per_K_mol_atoms": {"50 K": 6.7, "100 K": 12.7, "200 K": 19.7, "298 K": 22.3, "600 K": 24.2, "1000 K": 24.7}, "isochoric_specific_heat_at_298_K_J_per_g_K": 0.323, "mean_on_site_force_constant_N_per_m": {"Sn": 34, "Nb": 306, "S": 177}, "rms_displacement_along_one_axis_at_298_K_Å": {"Sn": 0.142, "Nb": 0.069, "S": 0.078}, "rms_displacement_along_one_axis_at_0_K_Å": {"Sn": 0.049, "Nb": 0.033, "S": 0.046}, "rms_displacement_by_axis_at_298_K_Å": {"Sn": {"c": 0.114, "perpendicular to c": 0.154}, "Nb": {"c": 0.069, "perpendicular to c": 0.068}, "S": {"c": 0.075, "perpendicular to c": 0.079}}}, "structure": {"cell": {"a": 3.345, "c": 17.426}, "sites": [["Sn", "2a", 0, 0, 0], ["Nb", "2c", "1/3", "2/3", 0.25], ["S", "4e", 0, 0, 0.161]], "relaxed_in": "r²SCAN", "starting_structure": "a measured one from the Crystallography Open Database"}, "ground_state": {"method": "r²SCAN", "program": "dft", "energy_above_hull_meV_per_atom": 0, "magnetic_order": "none"}, "notes_on_the_results": {"notes": ["The zone's boundary is listed only where a wave doubles the cell. The softest mode there has 39% of its kinetic energy on Sn, 36% on Nb and 25% on S, and moves the atoms mostly perpendicular to c."]}, "run_times": {"this_property": ["r²SCAN single point (8 atoms, 1,024 k-points): 24 s on 4 vCPUs (AMD EPYC).", "r²SCAN single point, 35 runs: from 22 s (8 atoms, 3,456 k-points) to 3.4 min (32 atoms, 256 k-points) on 16 vCPUs, summing to 56 min.", "phonopy, phonon spectrum and thermal properties from given force constants (8 atoms): 2 s on 4 vCPUs (AMD EPYC).", "phonopy, phonon density of states from given force constants (8 atoms): 1 s on 4 vCPUs (AMD EPYC).", "phonopy, phonon dispersion from given force constants (8 atoms): 2 s on 4 vCPUs (AMD EPYC).", "Together these used 15 vCPU-hours."]}}